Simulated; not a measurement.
{"material": "amorphous SiO₂/largely crystalline HfO₂ with an oxide layer of 50% Al and 50% Hg", "family": "dipole layers between amorphous silica and largely crystalline hafnia", "design": {"dopant": "Hg", "codopant": "Al", "share": 50}, "added_cations_1e14_per_cm2": {"Al": 3.63, "Hg": 3.63}, "method": "Learned potentials made this structure. NEP89 quenched the two films, and PET-MAD relaxed them, and then, with every mass set to 25 u, melted the middle of the stack at 5000 K, held it at 3200 K for 4.5 ps, cooled it to 1400 K in 9 ps and then to 100 K, and relaxed it. r²SCAN at 500 eV (PAW, Γ point, dipole correction) then relaxed it for up to 12 steps, towards 0.12 eV/Å. Atoms tagged 0 stayed where the potentials put them, and those tagged 2 moved as one body. The undoped stacks' and crystalline oxides' values were calculated beforehand in the DFT code, with the same PAW files. A threshold shift is the vacuum step of a blank, which is the same stack with a layer of HfO₂, less this stack's.", "check_against_measurements": "This method missed its check: for six elements, differences between mean shifts were 0.32 V off, where 0.25 was allowed and predicting no change gives 0.44. That supports a large change's direction, and not its size. The other quantities are unchecked. Measured with Al alone, in other stacks: +40 mV for each 10¹⁴/cm² (Suarez-Segovia et al., IEEE Electron Device Letters), and +0.12 V for 0.56 nm of its oxide (Zheng et al., IEEE Transactions on Electron Devices, 2022). No measured shift was compared for Hg.", "limits": "There is no silicon channel, gate metal or fixed charge, and the layer was put at the interface by hand. The potentials have no explicit long-range electrostatics. PET-MAD's energies favour large dipoles more than r²SCAN's do, so it probably exaggerates differences between layers. The slab's free faces can set its gap. The melt's height is fixed by an assumed volume for each oxide, which the added thickness mostly repeats.", "note": "This is one small glass. Its step scatters from glass to glass by 0.6 to 1.2 V, depending on the layer, so only the mean of many is a prediction. A state's shares are as the DFT code divides it among the atoms, and another division would give other shares.", "zero_of_the_shifts": "The blank only adds HfO₂ to HfO₂, which should shift nothing, yet its vacuum step lies 0.26 ± 0.05 V from that of the stack with no layer, for an unknown cause. So the zero of these shifts is unsure by about that much, and those from the blank were mostly more negative than the measured ones.", "threshold_shift_of_all_cells_V": {"mean": -0.323, "standard_error": 0.075, "cells": 103, "mean_from_the_stack_with_no_layer": -0.052}, "r2SCAN": {"vacuum_step_hafnia_less_silica_eV": -0.526, "slab_gap_eV": 1.412, "highest_filled_state_shares": {"O": 0.95, "Si": 0.0, "Hf": 0.04, "Al": 0.0, "Hg": 0.0}, "lowest_empty_state_shares": {"O": 0.46, "Si": 0.02, "Hf": 0.01, "Al": 0.01, "Hg": 0.5}, "threshold_shift_V": -1.473, "largest_force_left_eV_per_angstrom": 1.616, "dopants": {"Al": {"effective_coordination_number": 4.09, "oxygen_bond_angstrom": 1.777, "share_of_its_oxygens_on_Si": 0.23, "share_of_its_oxygens_on_Hf": 0.69}, "Hg": {"effective_coordination_number": 2.27, "oxygen_bond_angstrom": 2.089, "share_of_its_oxygens_on_Si": 0.5, "share_of_its_oxygens_on_Hf": 0.6}}, "Si_O_Si_bridges": 44, "oxygens_on_one_Si": 8, "O_O_bonds": 0}, "HSE06_on_that_structure": {"vacuum_step_hafnia_less_silica_eV": -0.547, "slab_gap_eV": 2.402}, "structure_from_the_learned_potentials": {"cell_angstrom": [10.5, 10.5, 29.0], "elements": "O O O O Si O O Si O O O Si O O Si O O Si O O O O O O O O O O Si O Si O Si O O Si O Si O O O O Si O Si O O Si O O Si Si Si O O Si O O O O O Si Si O Si Si O Si Si Si O O O O O O O O O O O Hf Hf O Hf Hf O O O O O O O O O O O O O Hf O Hf O Hf O O O Hf O O O O Hf O O O O O Hf O Hf O Hf Hf Hf Hf Hf Hf Hf Hf O O O Hf Hf O O Hf O O O Hf O Hf O O O O Al O O Al Hg Hg Al O O Hg O O Al Hg", "tags": "101111010100111100110011010010011000100010010101010101110000000101001001112111112221212111222121222222121211122211112212112111112122122222221112111111111111111111", "positions_angstrom": [[0.991, 1.975, 9.926], [8.316, 8.392, 5.536], [4.396, 6.92, 11.767], [2.647, 9.164, 15.889], [3.842, 2.541, 16.64], [8.506, 4.65, 12.624], [6.318, 6.711, 5.358], [5.458, 2.393, 11.238], [1.421, 1.264, 5.611], [6.76, 0.331, 10.125], [6.534, 1.057, 6.036], [5.37, 5.598, 6.049], [4.646, 9.248, 10.396], [4.366, 5.075, 9.617], [8.732, 8.684, 11.58], [0.186, 3.083, 12.182], [9.181, 1.003, 5.678], [1.27, 0.757, 8.908], [9.047, 1.354, 11.038], [6.56, 1.719, 12.226], [0.269, 9.429, 5.812], [5.67, 9.144, 5.844], [8.303, 7.311, 12.31], [2.37, 8.471, 11.568], [2.613, 5.385, 7.652], [6.636, 5.719, 11.07], [7.86, 4.992, 8.214], [8.038, 2.604, 7.394], [5.516, 4.675, 10.648], [3.978, 0.631, 5.812], [2.709, 4.539, 6.268], [9.137, 6.01, 10.308], [3.706, 7.978, 10.773], [3.137, 3.019, 6.565], [5.168, 0.045, 8.11], [8.206, 8.943, 8.436], [1.248, 9.894, 9.752], [0.126, 0.5, 6.195], [1.202, 4.577, 5.676], [2.591, 0.856, 7.982], [4.878, 1.497, 17.426], [9.595, 8.329, 7.858], [6.825, 8.054, 6.119], [3.282, 7.364, 9.313], [2.78, 1.459, 6.48], [6.244, 3.298, 10.114], [8.992, 4.563, 5.874], [8.162, 5.83, 11.633], [10.44, 6.802, 5.884], [4.466, 1.342, 10.493], [10.389, 5.257, 6.357], [1.234, 9.618, 11.355], [3.793, 6.082, 8.493], [10.341, 8.841, 11.75], [9.455, 3.553, 9.81], [7.617, 0.737, 11.452], [3.939, 5.173, 5.38], [8.042, 10.459, 7.871], [7.034, 8.044, 7.748], [0.086, 0.824, 7.807], [4.993, 6.322, 7.45], [9.786, 8.22, 6.242], [7.77, 4.099, 6.864], [8.302, 8.738, 10.019], [9.235, 4.966, 9.083], [5.21, 0.088, 9.722], [6.305, 4.276, 6.206], [5.329, 0.082, 6.487], [10.198, 2.498, 10.772], [7.97, 1.132, 6.759], [10.423, 5.112, 7.991], [1.512, 0.433, 12.186], [7.73, 7.571, 16.285], [0.06, 4.395, 17.232], [5.726, 7.071, 23.588], [9.824, 7.113, 20.024], [4.658, 3.659, 19.934], [8.101, 5.52, 18.509], [4.579, 0.047, 20.007], [5.315, 9.145, 17.52], [8.488, 1.82, 21.826], [1.768, 8.817, 23.215], [4.355, 0.068, 22.115], [5.46, 6.194, 15.179], [9.602, 3.57, 22.115], [6.588, 4.993, 19.633], [5.767, 5.314, 21.632], [7.634, 0.056, 16.026], [0.642, 7.404, 14.991], [7.072, 8.177, 19.192], [8.168, 7.066, 23.641], [2.916, 0.068, 23.639], [3.24, 5.318, 21.827], [4.603, 3.613, 15.74], [0.475, 7.07, 23.587], [0.426, 6.91, 17.477], [5.726, 3.567, 23.59], [0.518, 8.816, 21.63], [2.916, 3.567, 23.642], [1.768, 5.317, 23.214], [8.167, 0.067, 23.639], [7.02, 8.816, 23.216], [1.721, 5.343, 19.369], [1.769, 1.815, 23.215], [3.12, 1.395, 15.71], [0.517, 5.318, 21.628], [7.181, 0.629, 18.928], [0.036, 8.922, 19.479], [4.429, 6.898, 19.944], [3.239, 1.819, 21.826], [8.49, 8.817, 21.826], [8.488, 5.319, 21.825], [7.539, 9.151, 17.389], [7.135, 3.088, 19.503], [1.603, 9.189, 18.429], [0.021, 10.44, 15.617], [8.167, 3.569, 23.642], [5.766, 1.81, 21.633], [0.794, 8.772, 16.57], [0.516, 1.809, 21.631], [3.452, 4.987, 18.707], [2.969, 3.255, 17.781], [7.019, 1.816, 23.217], [5.262, 8.644, 19.486], [4.281, 10.161, 16.121], [10.288, 5.374, 19.018], [1.128, 5.68, 15.972], [6.944, 5.828, 16.565], [4.354, 3.569, 22.119], [5.56, 1.702, 19.363], [2.916, 7.067, 23.64], [5.767, 8.815, 21.632], [9.688, 3.572, 19.933], [9.605, 0.068, 22.113], [7.019, 5.317, 23.217], [3.239, 8.818, 21.825], [0.476, 3.57, 23.584], [4.354, 7.07, 22.116], [5.726, 0.069, 23.588], [0.475, 0.068, 23.587], [9.722, 0.211, 20.01], [8.821, 1.862, 19.177], [2.621, 5.246, 14.472], [9.605, 7.068, 22.113], [5.528, 5.324, 18.011], [9.239, 2.06, 17.227], [9.282, 2.318, 14.668], [5.15, 9.711, 14.486], [9.072, 0.939, 15.778], [7.945, 9.901, 12.303], [9.525, 9.234, 17.769], [4.048, 5.238, 15.478], [2.484, 4.763, 12.244], [1.57, 0.636, 14.243], [9.638, 3.623, 13.491], [3.048, 5.806, 16.873], [10.437, 4.52, 14.754], [0.856, 6.706, 12.929], [4.704, 3.759, 11.853], [7.92, 4.363, 15.882], [9.438, 3.574, 16.121], [5.022, 7.885, 13.596]]}, "structure_after_r2SCAN": {"cell_angstrom": [10.5, 10.5, 29.0], "elements": "O O O O Si O O Si O O O Si O O Si O O Si O O O O O O O O O O Si O Si O Si O O Si O Si O O O O Si O Si O O Si O O Si Si Si O O Si O O O O O Si Si O Si Si O Si Si Si O O O O O O O O O O O Hf Hf O Hf Hf O O O O O O O O O O O O O Hf O Hf O Hf O O O Hf O O O O Hf O O O O O Hf O Hf O Hf Hf Hf Hf Hf Hf Hf Hf O O O Hf Hf O O Hf O O O Hf O Hf O O O O Al O O Al Hg Hg Al O O Hg O O Al Hg", "tags": "101111010100111100110011010010011000100010010101010101110000000101001001112111112221212111222121222222121211122211112212112111112122122222221112111111111111111111", "positions_angstrom": [[1.002, 1.954, 9.943], [8.316, 8.392, 5.536], [4.296, 6.908, 11.828], [2.645, 8.939, 15.51], [3.698, 2.402, 16.38], [8.564, 4.648, 12.609], [6.318, 6.711, 5.358], [5.46, 2.387, 11.246], [1.421, 1.264, 5.611], [6.761, 0.315, 10.145], [6.534, 1.057, 6.036], [5.37, 5.598, 6.049], [4.606, 9.26, 10.412], [4.344, 5.068, 9.62], [8.669, 8.631, 11.567], [0.21, 3.096, 12.139], [9.181, 1.003, 5.678], [1.27, 0.757, 8.908], [9.023, 1.38, 11.061], [6.55, 1.7, 12.246], [0.269, 9.429, 5.812], [5.67, 9.144, 5.844], [8.176, 7.298, 12.31], [2.292, 8.44, 11.522], [2.613, 5.385, 7.652], [6.595, 5.66, 11.15], [7.86, 4.992, 8.214], [8.038, 2.604, 7.394], [5.437, 4.66, 10.709], [3.978, 0.631, 5.812], [2.709, 4.539, 6.268], [9.112, 5.989, 10.319], [3.746, 7.943, 10.777], [3.137, 3.019, 6.565], [5.168, 0.045, 8.11], [8.206, 8.943, 8.436], [1.274, 9.863, 9.685], [0.126, 0.5, 6.195], [1.202, 4.577, 5.676], [2.591, 0.856, 7.982], [4.724, 1.368, 17.166], [9.595, 8.329, 7.858], [6.825, 8.054, 6.119], [3.274, 7.365, 9.316], [2.78, 1.459, 6.48], [6.212, 3.306, 10.136], [8.992, 4.563, 5.874], [8.134, 5.81, 11.643], [10.44, 6.802, 5.884], [4.461, 1.325, 10.507], [10.389, 5.257, 6.357], [1.085, 9.548, 11.247], [3.793, 6.082, 8.493], [10.278, 8.683, 11.599], [9.468, 3.539, 9.784], [7.602, 0.718, 11.479], [3.939, 5.173, 5.38], [8.042, 10.459, 7.871], [7.034, 8.044, 7.748], [0.086, 0.824, 7.807], [4.993, 6.322, 7.45], [9.786, 8.22, 6.242], [7.77, 4.099, 6.864], [8.23, 8.724, 10.013], [9.235, 4.966, 9.083], [5.21, 0.078, 9.727], [6.305, 4.276, 6.206], [5.329, 0.082, 6.487], [10.171, 2.467, 10.722], [7.97, 1.132, 6.759], [10.423, 5.112, 7.991], [1.205, 0.343, 12.125], [7.612, 7.389, 16.021], [0.048, 4.085, 17.197], [5.632, 6.756, 23.26], [9.719, 6.846, 19.727], [4.576, 3.37, 19.577], [8.145, 5.221, 18.273], [4.517, -0.237, 19.66], [5.248, 8.95, 17.173], [8.395, 1.504, 21.498], [1.675, 8.501, 22.886], [4.261, -0.247, 21.787], [5.678, 5.777, 14.863], [9.509, 3.255, 21.787], [6.617, 4.659, 19.372], [5.673, 4.999, 21.304], [7.601, -0.154, 15.677], [0.792, 7.027, 14.904], [6.965, 7.853, 18.824], [8.074, 6.751, 23.312], [2.822, -0.248, 23.311], [3.146, 5.003, 21.499], [4.464, 3.296, 15.305], [0.382, 6.754, 23.258], [0.327, 6.722, 17.212], [5.632, 3.252, 23.262], [0.424, 8.501, 21.301], [2.823, 3.252, 23.314], [1.674, 5.002, 22.886], [8.074, -0.248, 23.31], [6.927, 8.501, 22.888], [1.753, 5.339, 18.866], [1.675, 1.5, 22.886], [2.884, 1.176, 15.608], [0.423, 5.003, 21.3], [7.114, 0.35, 18.546], [0.01, 8.61, 19.151], [4.368, 6.584, 19.565], [3.146, 1.504, 21.498], [8.397, 8.502, 21.497], [8.394, 5.003, 21.496], [7.505, 9.008, 17.115], [7.11, 2.776, 19.244], [1.587, 8.971, 18.108], [0.014, 10.129, 15.216], [8.073, 3.254, 23.314], [5.673, 1.494, 21.304], [0.78, 8.571, 16.292], [0.422, 1.493, 21.302], [3.547, 4.883, 18.49], [2.812, 3.274, 17.354], [6.925, 1.5, 22.888], [5.19, 8.382, 19.156], [4.231, 9.984, 15.826], [10.288, 5.042, 18.966], [1.282, 5.334, 16.125], [7.183, 5.542, 16.388], [4.26, 3.254, 21.79], [5.504, 1.432, 19.089], [2.823, 6.752, 23.312], [5.674, 8.5, 21.304], [9.639, 3.224, 19.661], [9.511, -0.247, 21.785], [6.926, 5.002, 22.888], [3.146, 8.502, 21.497], [0.382, 3.254, 23.256], [4.261, 6.754, 21.787], [5.633, -0.247, 23.26], [0.382, -0.247, 23.258], [9.648, -0.131, 19.691], [8.797, 1.52, 18.902], [2.73, 5.149, 14.193], [9.511, 6.753, 21.785], [5.637, 4.952, 17.677], [9.319, 1.694, 16.97], [9.293, 2.1, 14.432], [4.992, 9.686, 14.093], [9.094, 0.648, 15.442], [7.993, 9.899, 12.322], [9.48, 9.002, 17.455], [4.169, 4.992, 15.214], [2.218, 3.586, 12.912], [1.71, 0.743, 14.022], [9.579, 3.593, 13.507], [3.285, 5.72, 16.598], [10.75, 4.1, 14.739], [1.838, 7.379, 13.318], [4.66, 3.7, 11.89], [8.175, 4.134, 15.61], [9.6, 3.23, 16.002], [5.41, 7.603, 13.959]]}, "run_times": ["melt and quench of 2 cells with the learned potential PET-MAD, 64 runs (162 atoms): 2,296 to 6,358 s each on 4 vCPUs (AMD EPYC, Intel Xeon).", "r²SCAN relaxation, 126 runs (162 atoms): 115 to 1,462 s each on 16 vCPUs (AMD EPYC, Intel Xeon).", "HSE06 single point, 4 runs (162 atoms): 617 to 666 s each on 16 vCPUs (AMD EPYC)."]}